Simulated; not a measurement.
{"subject": "Diffusion of one Mn adatom on Cu(100) under 3% of biaxial compression", "series": ["Adatoms on Cu(100) under 3% of biaxial compression, in which the adatom changes", "Mn adatoms on Cu(100), under strain, in which the biaxial strain changes"], "substrate": "The cell has Cu₈₀ and one adatom, in 9.77 × 9.77 Å at 90°, and is 22.6 Å high. It was cut from the fcc crystal (a = 3.561 Å in r²SCAN+rVV10), with close-packed rows along x, and its lowest 32 atoms are held. The clean slab was relaxed in each semilocal method, also from one random shake, which found nothing lower by over 0.02 eV. No other reconstruction was tried, whatever the real face does.", "method": {"r²SCAN+rVV10": "Plane-wave PAW in the DFT code, with a cutoff of 510 eV (the middle of a smooth one), 3 × 3 k-points centred on Γ, Gaussian smearing of 0.15 eV extrapolated to zero, and a dipole correction. Spin is collinear, with a free moment. Each site and saddle is converged to 0.03 eV/Å on DFT's own forces, and each saddle's DFT curvature along its path is negative or nearly zero, unless a doubt says otherwise. Forces had an SCF tolerance of 1e-6 eV an atom, which is looser than the default. Each energy had the default, and the program's search for lower electronic states.", "PBEsol": "Converged in the same way at its own lattice constant (+0.1%), with a cutoff of 420 eV. Its points began at r²SCAN+rVV10's, and it had no search of its own for other sites or paths.", "RPBE": "Converged in the same way at its own lattice constant (+3.2%), with a cutoff of 420 eV. Its points began at r²SCAN+rVV10's, and it had no search of its own for other sites or paths.", "search": "The learned potential PET-OMat-S v1.0.0, corrected to this case's 11 r²SCAN+rVV10 points, proposed the structures. From 3 unlike places it found 1 site and traced 1 path between sites, and 2 exchanges with one surface atom, of which DFT followed the lowest if it came within about 0.6 eV of the hops. Every energy here is DFT's, but which sites a saddle joins, and the stability of each point in other directions, rest on that corrected potential. An exchange that DFT didn't follow can still end far below the adatom's lowest site.", "left_out": "The energies have no zero-point or thermal part, and no spin–orbit coupling. The cell is neutral, and the surface has no defects but those named."}, "known_errors": ["No measurement on a strained, capped, alloyed or partly covered metal was compared. Against 87 measured barriers on flat faces, mostly of metals, r²SCAN+rVV10's median error is 26% (0.08 eV), more often too high than too low, which misses our mark of 20%. Between cases that share an adatom or a substrate and differ by over 0.1 eV, it has the right order in 169 of 186 pairs, with a mean error of 47% of the mean difference. The measurements have errors too, and those of different laboratories sometimes differ severalfold. On the 67 that all three have, the median errors are 25% in r²SCAN+rVV10, 26% in PBEsol and 19% in RPBE.", "Against 26 measured adsorption energies of metal atoms, nearly all on metals, r²SCAN+rVV10's median error is 26% (0.53 eV; always guessing the measured median gives 15%), and it binds too strongly in 21. That misses our mark of 10%.", "A harder search from other starts, begun on another potential, was made for 24 random cases of this sort. It changed none of 31 barriers by over 0.03 eV, and 2 more had a value in only one of the searches. Rearranged structures are only met by chance, and it met one over 0.1 eV below the usual search's lowest in 1 of those cases. In one its lowest site was 1.6 eV (20%) higher.", "In 15 random cases on flat metals, two more layers with a finer k-mesh and more vacuum changed barriers by a mean of 0.01 eV (2% of their mean size) and at most 0.03 eV, and adsorption energies by a mean of 0.04 eV (1% or less of their mean size) and at most 0.14 eV. In 1 case the larger cell gave no barrier. In one more the two cells' lowest sites were unlike structures, 2.8 eV apart.", "In 11 random cases on flat metals, a wider cell changed barriers by a mean of 0.01 eV (3% of their mean size) and at most 0.07 eV, and adsorption energies by a mean of 0.04 eV (1% of their mean size) and at most 0.11 eV. In one more the two cells' lowest sites were unlike structures, 1.1 eV apart."], "meanings": "An adsorption energy is from the clean slab and the free atom, and is negative where the atom binds. A barrier for hopping is the highest saddle on the lowest route that was found from the adatom's lowest site to a copy of it, less that site's energy. A structure counts as rearranged, and not as a site, if an atom of the slab has left its place, or if the adatom lies over 2 Å below where it would touch the slab from above (by covalent radii).", "energies_eV": {"barrier for hopping, in the easiest direction": {"r²SCAN+rVV10": 0.386, "PBEsol": 0.455, "RPBE": 0.377}, "adsorption energy": {"r²SCAN+rVV10": -2.813, "PBEsol": -3.036, "RPBE": -2.179}}, "agreement_between_methods": ["The barrier for hopping spans 0.078 eV among these 3 methods, or 19% of their mean size.", "The adsorption energy spans 0.857 eV among these 3 methods, or 32% of their mean size.", "They agree on the sign of each energy that more than one of them gives."], "rates_per_second": {"about": "At 25, 100, 250 and 400 °C, for crossing one copy of that saddle from the site that its barrier counts from, by transition-state theory with no tunnelling or recrossing. Every method takes r²SCAN+rVV10's prefactors, which treat the adatom alone, on a held slab, as a quantum harmonic oscillator. The prefactors haven't been checked against measurements, and an error of 0.1 eV in a barrier changes a rate 49-fold at 25 °C and 5.6-fold at 400 °C.", "hopping, in the easiest direction": {"prefactor": "3.2e12, 3.2e12, 3.2e12, 3.2e12 (from vibrations of 3.1, 3.1 and 5.2 THz at the site, and 3.0 and 5.4 THz across the saddle)", "r²SCAN+rVV10": "9.6e5, 2.0e7, 6.1e8, 4.1e9", "PBEsol": "6.5e4, 2.3e6, 1.3e8, 1.3e9", "RPBE": "1.4e6, 2.6e7, 7.5e8, 4.8e9", "fastest_over_slowest": "21, 11, 5.6, 3.8"}}, "routes_in_r²SCAN+rVV10": {"barrier for hopping, in the easiest direction": "Routes of this height span the whole plane. On the corrected potential one of them has 1 move, of 2.4 Å, and advances by (0.0, 2.4) Å."}, "sites_and_saddles_in_r²SCAN+rVV10": {"lowest site": {"place": "a fourfold hollow", "nearest_neighbours_A": "4 Cu at 2.52", "height_over_the_clean_slab's_outermost_atom_A": 1.84, "most_displaced_atom_of_the_slab": "Cu, by 0.03 Å", "adatom's_Bader_charge_e": 0.55, "adatom's_Hirshfeld_moment_muB": 4.75, "cell's_moment_muB": 4.65, "change_in_the_work_function_eV": -0.54, "atoms_around_the_adatom_A": "Mn 0.00 0.00 0.00; Cu -1.23 1.23 -1.82; Cu 1.23 1.23 -1.82; Cu 1.23 -1.23 -1.81; Cu -1.23 -1.23 -1.81; Cu 0.00 0.00 -3.68"}, "saddle of the hop": {"energy_over_the_lowest_site_eV": 0.386, "place": "a bridge", "nearest_neighbours_A": "2 Cu at 2.40", "height_over_the_clean_slab's_outermost_atom_A": 1.98, "most_displaced_atom_of_the_slab": "Cu, by 0.07 Å", "adatom's_Bader_charge_e": 0.54, "adatom's_Hirshfeld_moment_muB": 4.93, "cell's_moment_muB": 4.76, "change_in_the_work_function_eV": -0.59, "adatom's_rough_share_of_the_motion_along_the_path": 0.96, "atoms_around_the_adatom_A": "Mn 0.00 0.00 0.00; Cu 1.25 0.00 -2.04; Cu -1.25 0.00 -2.04; Cu 1.21 2.41 -1.93; Cu 1.21 -2.42 -1.93; Cu -1.22 2.41 -1.93; Cu -1.22 -2.42 -1.93; Cu 0.00 1.23 -3.82; Cu 0.00 -1.23 -3.83; Cu -3.66 0.00 -1.98; Cu 3.66 0.00 -1.98"}}, "clean_surface": {"work_function_eV": {"r²SCAN+rVV10": 4.7, "PBEsol": 4.73, "RPBE": 4.38}, "top_layer's_d_band_centre_from_the_Fermi_level_eV": {"r²SCAN+rVV10": {"Cu": -2.59}}}, "free_atom": {"moment_muB": {"r²SCAN+rVV10": 5.0, "PBEsol": 5.0, "RPBE": 5.0}}, "run_times": ["r²SCAN+rVV10 relaxation of a bulk metal in the DFT code (1 atoms): 8 s on 8 vCPUs (AMD EPYC).", "r²SCAN+rVV10 relaxation of a clean slab (80 atoms): 342 s on 16 vCPUs (AMD EPYC).", "search for sites and paths on the learned potential PET-OMat-S v1.0.0 (81 atoms): 121 s on 8 vCPUs (AMD EPYC).", "r²SCAN+rVV10 single points that steer the search in the DFT code, 4 runs (81 atoms): 11 to 18 s each on one H100.", "search for sites and paths on the learned potential PET-OMat-S v1.0.0, corrected to the DFT points so far, 3 runs (81 atoms): 53 to 146 s each on 8 vCPUs (AMD EPYC, Intel Xeon).", "r²SCAN+rVV10 points that settle a minimum, and its search for lower states, in the DFT code (81 atoms): 41 s on one H100.", "r²SCAN+rVV10 points that settle a saddle, and its search for lower states, in the DFT code (81 atoms): 40 s on one H100.", "r²SCAN+rVV10 single point of a clean slab, with the search for lower states, in the DFT code (80 atoms): 729 s on 16 vCPUs (AMD EPYC).", "r²SCAN+rVV10 states of a free atom in the DFT code (1 atoms): 39 s on 8 vCPUs (AMD EPYC).", "r²SCAN+rVV10 single points for the adatom's vibrations in the DFT code, 2 runs (81 atoms): 35 to 39 s each on one H100.", "PBEsol relaxation of a bulk metal in the DFT code (1 atoms): 7 s on 8 vCPUs (AMD EPYC).", "PBEsol relaxation of a clean slab, 2 runs (80 atoms): 25 to 311 s each on 16 vCPUs (AMD EPYC).", "PBEsol single point of a clean slab, with the search for lower states, in the DFT code (80 atoms): 374 s on 16 vCPUs (AMD EPYC).", "PBEsol states of a free atom in the DFT code (1 atoms): 10 s on 8 vCPUs (AMD EPYC).", "PBEsol points that settle a minimum, and its search for lower states, in the DFT code (81 atoms): 27 s on one H100.", "PBEsol points that settle a saddle, and its search for lower states, in the DFT code (81 atoms): 32 s on one H100.", "RPBE relaxation of a bulk metal in the DFT code (1 atoms): 6 s on 8 vCPUs (AMD EPYC).", "RPBE relaxation of a clean slab, 2 runs (80 atoms): 24 to 335 s each on 16 vCPUs (AMD EPYC).", "RPBE single point of a clean slab, with the search for lower states, in the DFT code (80 atoms): 317 s on 16 vCPUs (AMD EPYC).", "RPBE states of a free atom in the DFT code (1 atoms): 13 s on 8 vCPUs (AMD EPYC).", "RPBE points that settle a minimum, and its search for lower states, in the DFT code (81 atoms): 30 s on one H100.", "RPBE points that settle a saddle, and its search for lower states, in the DFT code (81 atoms): 30 s on one H100."]}